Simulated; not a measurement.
{"formula": "Sc9Ga3O2", "space_group": "P-3m1", "property": "orbital make-up of the electronic states", "method": {"name": "r²SCAN, with Löwdin's projections of the states", "program": "our DFT code", "known_error": "In our tests on 61 crystals, our DFT code and VASP agreed within 0.05 eV on a centre and 1 point on a share nine times in ten, but another choice of orbitals often changes a share by 10 to 60% of itself, and typically moves a centre by 0.1 eV, or by 0.3 for an early metal's d and 0.7 for a metal's p."}, "notes": ["Our DFT code projects the states on free atoms' orbitals, made orthogonal by Löwdin's method, and our own script averages over energy, so counts and shares are approximate.", "A shell's centre is the mean energy of the middle 80% of its filled states, over all its element's atoms, and its marks are the means around their 10% and 90% points. Its count includes its share of the bonds, so a formally empty shell has one too.", "What a shell has below the lowest energy that is counted, as in the 2s bands of N, O and F, is left out, so its count can be short.", "Energies are from the Fermi level, and states are counted down to −12 eV, or −17 for Ga 4s. A shell may have gaps between its marks, so its centre is a mean and needn't be a level. Weight in a distant band can pull a mark far out, and the centre too.", "Densities of states are of both spins, and are converged to about 5%, except beside narrow peaks and in dips. Those at the Fermi level are averaged over about 0.1 eV, so beside a steep edge they take in its tail.", "The rest of the states lies in shells that aren't named, such as most elements' outer s, or in no orbital, as between the atoms. Most metals' empty p shells aren't projected on, so their neighbours' counts and shares take in part of that weight.", "The d shell of Sc is wide enough to take in part of the neighbours' states, so its weight in the filled states and at the Fermi level can be too high.", "The remaining notes are on the crystal's structure and ground state.", "r²SCAN can give a metal moments that are too large, or that the real one lacks, and can choose the wrong order."], "values": {"filled_shells": {"Sc 3d": {"electrons_per_atom": 1.8, "centre_eV": -1.74, "lower_mark_eV": -6.4, "upper_mark_eV": -0.2}, "Ga 4s": {"electrons_per_atom": 1.2, "centre_eV": -6.67, "lower_mark_eV": -7.7, "upper_mark_eV": -5.2}, "Ga 4p": {"electrons_per_atom": 2.9, "centre_eV": -2.16, "lower_mark_eV": -3.5, "upper_mark_eV": -1.3}, "O 2p": {"electrons_per_atom": 4.9, "centre_eV": -7.1, "lower_mark_eV": -7.7, "upper_mark_eV": -6.3}}, "states_at_the_fermi_level_per_eV_per_atom": 0.51, "mean_states_per_eV_per_atom_in_ranges_from_the_fermi_level": {"−1.5 to 0 eV": 0.59, "−0.3 to 0 eV": 0.61, "0 to 0.3 eV": 0.55, "0 to 1.5 eV": 0.98}, "shares_at_the_fermi_level_percent": {"Sc 3d": 91, "Ga 4p": 2, "O 2p": 1, "the rest": 6}, "states_at_the_fermi_level_per_eV_per_atom_of_its_element": {"Sc 3d": 0.73, "Ga 4s": 0.002, "Ga 4p": 0.05, "O 2p": 0.033}}, "structure": {"cell": {"a": 6.168, "c": 7.554}, "sites": [["Sc", "3e", 0.5, 0, 0], ["Sc", "6i", 0.1656, 0.8344, 0.3342], ["Ga", "1a", 0, 0, 0], ["Ga", "2d", "1/3", "2/3", 0.6666], ["O", "2d", "1/3", "2/3", 0.163]], "relaxed_in": "r²SCAN", "starting_structure": "a calculated one from the Alexandria database"}, "ground_state": {"method": "r²SCAN", "program": "our DFT code", "energy_above_hull_meV_per_atom": 23, "magnetic_order": "ferromagnetic"}, "notes_on_the_results": {"notes": ["Within 1.5 eV of the Fermi level the density of states, per eV and atom and averaged over about 0.1 eV, is highest (1.28) at +1.00 eV. Within 1.5 eV of the Fermi level it is lowest (0.22) at −0.80 eV."]}, "run_times": {"this_property": ["Our DFT code, r²SCAN single point with density of states (14 atoms, 245 k-points, 1,296-point k-mesh for the density of states, spin-polarised): 48 s on 16 vCPUs (AMD EPYC)."]}}